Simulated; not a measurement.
{"formula": "KY2Ti2O5S2", "space_group": "P4/mmm", "property": "Bader charges", "method": {"name": "r²SCAN, with Bader's analysis of the density", "program": "our DFT code", "known_error": "In our tests on over 100 crystals, our DFT code's and VASP's mean charges of an element differed by 0.01 e in the median, and by about 0.3 e at most, in perchlorates, where our DFT code's match a calculation with all the electrons."}, "notes": ["Sites are numbered by element in the order of the structure's list, and are given only where an element's atoms differ by 0.05 e or more.", "A Bader charge is not an oxidation state: in a salt it's usually smaller, and in an alloy it also counts how the atoms share the space.", "Our own script averages the atoms' charges, and gives any maximum of the density on a bond between two like atoms of a non-metal or metalloid to those atoms.", "Electrons between the atoms, as in an electride, count as an atom's unless the density has a maximum there.", "The remaining notes are on the crystal's structure and ground state.", "Without a U, r²SCAN can turn an insulating oxide or halide with moments into a metal.", "r²SCAN can give a metal moments that are too large, or that the real one lacks, and can choose the wrong order."], "caution": "The crystal's structure or ground state is in some doubt; see the notes after the results.", "structure": {"cell": {"a": 3.704, "c": 14.878}, "sites": [["K", "1a", 0, 0, 0], ["Y", "2g", 0, 0, 0.242], ["Ti", "2h", 0.5, 0.5, 0.3787], ["O", "1d", 0.5, 0.5, 0.5], ["O", "4i", 0, 0.5, 0.3329], ["S", "2h", 0.5, 0.5, 0.1497]], "relaxed_in": "r²SCAN", "starting_structure": "a measured one from the Crystallography Open Database"}, "values": {"mean_charges_e": {"K": 0.82, "Y": 2.14, "Ti": 2.17, "O": -1.31, "S": -1.46}, "charges_of_unlike_sites_e": {"O1": -1.17, "O2": -1.34}, "mean_basin_volumes_Å3": {"K": 21.3, "Y": 13.1, "Ti": 8.3, "O": 14.8, "S": 32.1}}, "ground_state": {"method": "r²SCAN", "program": "our DFT code", "energy_above_hull_meV_per_atom": 47, "magnetic_order": "ferromagnetic", "kind_of_order_is_decided_in_this_method": false}, "notes_on_the_results": {"notes": ["The remaining notes are on the crystal's structure and ground state.", "The magnetic order is undecided, since the lowest states are too close to rank with confidence.", "The Ti ions lie on a symmetry axis and, by a rough count from the net moment, may have their d level partly filled, and no run started from a Jahn–Teller distortion that alternates from ion to ion. So r²SCAN could have missed a gap that needs such a distortion, or an order of the orbitals or charges.", "The ground state's Fermi level lies about 0.5 eV above a gap of about 2.2 eV, with 1 electron between them for every 12 atoms."]}, "run_times": {"this_property": ["Our DFT code, r²SCAN single point with Bader charges (12 atoms, 484 k-points, spin-polarised): 22 s on 16 vCPUs (AMD EPYC)."]}}